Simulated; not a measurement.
{"formula": "AgTe3", "space_group": "Im-3m", "property": "Bader charges", "method": {"name": "r²SCAN+rVV10, with Bader's analysis of the density", "program": "our DFT code", "known_error": "In our tests on over 100 crystals, our DFT code's and VASP's mean charges of an element differed by 0.01 e in the median, and by about 0.3 e at most, in perchlorates, where our DFT code's match a calculation with all the electrons."}, "notes": ["A Bader charge is not an oxidation state: in a salt it's usually smaller, and in an alloy it also counts how the atoms share the space.", "Our own script averages the atoms' charges, and gives any maximum of the density on a bond between two like atoms of a non-metal or metalloid to those atoms.", "Electrons between the atoms, as in an electride, count as an atom's unless the density has a maximum there.", "The values leave out spin–orbit coupling.", "The remaining notes are on the crystal's structure and ground state.", "The measured crystal that matches it was made under high pressure, and may be only metastable at normal pressure."], "values": {"mean_charges_e": {"Ag": 0.22, "Te": -0.07}, "mean_basin_volumes_Å3": {"Ag": 21.4, "Te": 30.2}}, "structure": {"cell": {"a": 6.074}, "sites": [["Ag", "2a", 0, 0, 0], ["Te", "6b", 0, 0.5, 0.5]], "relaxed_in": "r²SCAN+rVV10", "starting_structure": "a measured one from the Crystallography Open Database"}, "ground_state": {"method": "r²SCAN+rVV10", "program": "our DFT code", "energy_above_hull_meV_per_atom": 11, "magnetic_order": "none"}, "notes_on_the_results": {"notes": ["The remaining notes are on the crystal's structure and ground state.", "The crystal's relaxation began in space group R3m with 4 atoms in the primitive cell, and ended within 0.03 Å of the higher symmetry of space group Im-3m."]}, "run_times": {"this_property": ["Our DFT code, r²SCAN+rVV10 single point with Bader charges (4 atoms, 13×13×13 k-mesh): 37 s on 4 vCPUs (Intel Xeon)."]}}